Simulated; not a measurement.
{"series": "Cl replaced by F, on Si₀.₅Ge₀.₅(100)-(2×1), with one Cl on each dimer atom", "what_changes": "the coverage", "about": "These values are gathered from the members' own records, and the series may have further members that aren't given here. A pair of members is compared in the methods that have both. The methods disagree on it if two put it in opposite orders, each by more than any stated margin, and it's otherwise too close to tell if one is within that margin. Signs are counted likewise. A percentage is null where the mean size is within the margin. Agreement between methods doesn't show that they're right.", "quantities": [{"quantity": "the mean energy of Cl(surface) + HF(g) → F(surface) + HCl(g), in eV"}, {"quantity": "the rise of the vacuum level over the slab's inside, in eV", "methods_and_checks": [{"for": ["0.8 per nm², or 1/8 for each (1×1) cell of the unreconstructed face", "1.6 per nm², or 1/4 for each (1×1) cell of the unreconstructed face", "3.3 per nm², or 1/2 for each (1×1) cell of the unreconstructed face"], "about": "r²SCAN+rVV10, on the lowest structures that a search on learned potentials and DFT's relaxations found. A mean or a change counts from the starting surface. RPBE, rev-vdW-DF2 and HSE06 are single points on the r²SCAN+rVV10 structures and lattice, and of those only rev-vdW-DF2 has dispersion. The cell keeps the untreated lattice, so a modified layer can be strained. Energies have no zero-point, thermal or spin–orbit terms, and none is a barrier. Against measurements, r²SCAN+rVV10 overbound atoms on metals by a mean 12% of their bonds (28% for halogens), where RPBE erred by 5%, and its shifts of levels were off by 38%. Both missed our marks. No binding energy was checked on a semiconductor."}, {"for": ["4.9 per nm², or 3/4 for each (1×1) cell of the unreconstructed face", "6.5 per nm², or 1 for each (1×1) cell of the unreconstructed face"], "about": "r²SCAN+rVV10, on the lowest structures that a search on learned potentials and DFT's relaxations found. A mean or a change counts from the starting surface. RPBE, rev-vdW-DF2 and HSE06 are single points on the r²SCAN+rVV10 structures and lattice, and of those only rev-vdW-DF2 has dispersion. The cell keeps the untreated lattice, so a modified layer can be strained. Energies have no zero-point, thermal or spin–orbit terms, and none is a barrier. Against measurements, r²SCAN+rVV10 overbound atoms on metals by a mean 12% of their bonds (28% for halogens), where RPBE erred by 5%, and its shifts of levels were off by 38%. Both missed our marks. No binding energy was checked on a semiconductor. A rebuilt layer's shift of levels depends on the structure that its search ended in, which all the methods share. In 76 such layers a second search moved it by a mean 22% (0.24 eV) in r²SCAN+rVV10, and by up to 2 eV, with a change of sign. It moved 78 plain overlayers' shifts by a mean 4%, and seven of those by 0.05 to 0.5 eV."}], "members": [{"member": "0.8 per nm², or 1/8 for each (1×1) cell of the unreconstructed face", "r²SCAN+rVV10": 0.07, "RPBE": 0.07, "rev-vdW-DF2": 0.07, "HSE06": 0.07}, {"member": "1.6 per nm², or 1/4 for each (1×1) cell of the unreconstructed face", "r²SCAN+rVV10": 0.14, "RPBE": 0.14, "rev-vdW-DF2": 0.14}, {"member": "3.3 per nm², or 1/2 for each (1×1) cell of the unreconstructed face", "r²SCAN+rVV10": 0.3, "RPBE": 0.29, "rev-vdW-DF2": 0.3, "HSE06": 0.31}, {"member": "4.9 per nm², or 3/4 for each (1×1) cell of the unreconstructed face", "RPBE": -0.27, "rev-vdW-DF2": -0.24, "HSE06": -0.29}, {"member": "6.5 per nm², or 1 for each (1×1) cell of the unreconstructed face", "RPBE": -0.18, "rev-vdW-DF2": -0.14, "HSE06": -0.17}]}, {"quantity": "the energy to take off SiF(g), in eV", "methods_and_checks": ["r²SCAN+rVV10. Each value is one local removal from the lowest structure that a search found, with ligands from within 5 Å. What stays behind was only relaxed, so a value is an upper bound, and can jump by several eV between members with the atom that was within reach and how well its hole heals. All the methods share those structures, so their agreement doesn't make such a jump a trend in etching. None has been checked against a measurement. RPBE, rev-vdW-DF2 and HSE06 are single points on the r²SCAN+rVV10 structures and lattice, and of those only rev-vdW-DF2 has dispersion. The cell keeps the untreated lattice, so a modified layer can be strained. Energies have no zero-point, thermal or spin–orbit terms, and none is a barrier."], "members": [{"member": "0.8 per nm², or 1/8 for each (1×1) cell of the unreconstructed face", "note": "Bonds cut: 1 Si–Si and 2 Ge–Si. It had 1 of its 1 ligand already. With the rest in its lowest known form it would be 4.68 eV in r²SCAN+rVV10.", "r²SCAN+rVV10": 5.62, "RPBE": 4.46, "rev-vdW-DF2": 4.89, "HSE06": 5.45}, {"member": "1.6 per nm², or 1/4 for each (1×1) cell of the unreconstructed face", "note": "Bonds cut: 1 Si–Si and 2 Ge–Si. It had 1 of its 1 ligand already.", "r²SCAN+rVV10": 5.62, "RPBE": 4.43, "rev-vdW-DF2": 4.88, "HSE06": 5.45}, {"member": "3.3 per nm², or 1/2 for each (1×1) cell of the unreconstructed face", "note": "Bonds cut: 3 Ge–Si. It had 1 of its 1 ligand already.", "r²SCAN+rVV10": 5.37, "RPBE": 4.22, "rev-vdW-DF2": 4.64, "HSE06": 5.22}], "agreement": {"margin": 0.03, "all methods": {"on_each_member's_sign": {"agree": 3, "disagree": 0}, "on_each_pair's_order": {"agree": 2, "disagree": 0, "too_close_to_tell": 1}}, "RPBE against r²SCAN+rVV10": {"on_each_member's_sign": {"agree": 3, "disagree": 0}, "on_each_pair's_order": {"agree": 2, "disagree": 0, "too_close_to_tell": 1}, "mean_difference": -1.17, "mean_absolute_difference_as_percent_of_the_mean_size": 21.1, "mean_absolute_difference_in_changes_between_members_as_percent_of_their_mean_size": 16.0}, "rev-vdW-DF2 against r²SCAN+rVV10": {"on_each_member's_sign": {"agree": 3, "disagree": 0}, "on_each_pair's_order": {"agree": 2, "disagree": 0, "too_close_to_tell": 1}, "mean_difference": -0.733, "mean_absolute_difference_as_percent_of_the_mean_size": 13.2, "mean_absolute_difference_in_changes_between_members_as_percent_of_their_mean_size": 4.0}, "HSE06 against r²SCAN+rVV10": {"on_each_member's_sign": {"agree": 3, "disagree": 0}, "on_each_pair's_order": {"agree": 2, "disagree": 0, "too_close_to_tell": 1}, "mean_difference": -0.163, "mean_absolute_difference_as_percent_of_the_mean_size": 3.0, "mean_absolute_difference_in_changes_between_members_as_percent_of_their_mean_size": 8.0}}}, {"quantity": "the mean energy of Cl(surface) + HF(g) → F(surface) + HCl(g), with the RPA, in eV"}, {"quantity": "the energy to take off SiF₃(g), in eV", "methods_and_checks": ["r²SCAN+rVV10. Each value is one local removal from the lowest structure that a search found, with ligands from within 5 Å. What stays behind was only relaxed, so a value is an upper bound, and can jump by several eV between members with the atom that was within reach and how well its hole heals. All the methods share those structures, so their agreement doesn't make such a jump a trend in etching. None has been checked against a measurement. RPBE, rev-vdW-DF2 and HSE06 are single points on the r²SCAN+rVV10 structures and lattice, and of those only rev-vdW-DF2 has dispersion. The cell keeps the untreated lattice, so a modified layer can be strained. Energies have no zero-point, thermal or spin–orbit terms, and none is a barrier."], "members": [{"member": "4.9 per nm², or 3/4 for each (1×1) cell of the unreconstructed face", "note": "Bonds cut: 1 Ge–Si. It had 3 of its 3 ligands already.", "r²SCAN+rVV10": 3.0, "RPBE": 2.4, "rev-vdW-DF2": 2.86, "HSE06": 2.81}, {"member": "6.5 per nm², or 1 for each (1×1) cell of the unreconstructed face", "note": "Bonds cut: 1 Ge–Si. It had 3 of its 3 ligands already.", "RPBE": 2.45, "rev-vdW-DF2": 2.85, "HSE06": 2.83}]}, {"quantity": "the energy to take off SiF₄(g), in eV", "methods_and_checks": ["r²SCAN+rVV10. Each value is one local removal from the lowest structure that a search found, with ligands from within 5 Å. What stays behind was only relaxed, so a value is an upper bound, and can jump by several eV between members with the atom that was within reach and how well its hole heals. All the methods share those structures, so their agreement doesn't make such a jump a trend in etching. None has been checked against a measurement. RPBE, rev-vdW-DF2 and HSE06 are single points on the r²SCAN+rVV10 structures and lattice, and of those only rev-vdW-DF2 has dispersion. The cell keeps the untreated lattice, so a modified layer can be strained. Energies have no zero-point, thermal or spin–orbit terms, and none is a barrier."], "members": [{"member": "4.9 per nm², or 3/4 for each (1×1) cell of the unreconstructed face", "note": "Bonds cut: 1 Ge–Si and 1 Si–F. It had 3 of its 4 ligands, and took 1 from other atoms.", "RPBE": 0.92, "rev-vdW-DF2": 1.35, "HSE06": 1.33}, {"member": "6.5 per nm², or 1 for each (1×1) cell of the unreconstructed face", "note": "Bonds cut: 1 Ge–Si and 1 Si–F. It had 3 of its 4 ligands, and took 1 from other atoms.", "RPBE": 1.31, "rev-vdW-DF2": 1.68, "HSE06": 1.55}]}, {"quantity": "the energy to take off GeF₄(g), in eV", "methods_and_checks": ["r²SCAN+rVV10. Each value is one local removal from the lowest structure that a search found, with ligands from within 5 Å. What stays behind was only relaxed, so a value is an upper bound, and can jump by several eV between members with the atom that was within reach and how well its hole heals. All the methods share those structures, so their agreement doesn't make such a jump a trend in etching. None has been checked against a measurement. RPBE, rev-vdW-DF2 and HSE06 are single points on the r²SCAN+rVV10 structures and lattice, and of those only rev-vdW-DF2 has dispersion. The cell keeps the untreated lattice, so a modified layer can be strained. Energies have no zero-point, thermal or spin–orbit terms, and none is a barrier."], "members": [{"member": "4.9 per nm², or 3/4 for each (1×1) cell of the unreconstructed face", "note": "Bonds cut: 1 Ge–Ge, 3 Ge–Si and 4 Si–F. It had none of its 4 ligands, and took 4 from other atoms.", "RPBE": 5.15, "rev-vdW-DF2": 5.86, "HSE06": 5.84}, {"member": "6.5 per nm², or 1 for each (1×1) cell of the unreconstructed face", "note": "Bonds cut: 1 Ge–Ge, 3 Ge–Si and 4 Si–F. It had none of its 4 ligands, and took 4 from other atoms.", "RPBE": 5.21, "rev-vdW-DF2": 5.85, "HSE06": 5.86}]}]}